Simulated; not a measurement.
{"material": "amorphous Ge₀.₇Er₀.₃O₁.₈₅ on GaN", "family": "amorphous insulators on GaN and silicon carbide", "design": {"channel": "GaN", "host": "Ge", "guest": "Er", "share": 0.3, "nitrogen": 0}, "what": "one cell of amorphous Ge₀.₇Er₀.₃O₁.₈₅", "formula": "Er12Ge28O74", "method": "Quenched from the melt with the learned potential PET-MAD, which also gave the vibrations, and relaxed with its cell in r²SCAN (our DFT code). The gap with vibrations is from one snapshot, so its difference from the gap at rest is noisy. A gap is at Γ. It passes over one filled level for every 20 anions, and up to as many empty ones that are spread over fewer than ten atoms. The optical permittivity is from r²SCAN in VASP.", "check_against_measurements": {"summary": "Barriers for holes were compared with 18 photoemission values from three groups, mostly of simple oxides on GaN. A change of insulator within one group's values was 0.63 eV off, against 1.03 eV for predicting no change, but among the metal oxides alone it was hardly better than predicting no change. Barriers for electrons failed the same check (1.6 eV off, no better than no change), and oxynitrides, the interface's own dipole and the other properties are unchecked.", "properties": {"barrier for holes": {"bar": "missed, with an error in a change of 0.63 eV, where 0.5 was allowed and predicting no change gives 1.03", "least_change_taken_as_resolved": "0.65 eV"}}, "failed": {"barrier for electrons": "an error in a change of 1.63 eV, against a bar of 0.50 and 1.60 for predicting no change"}}, "known_limit": "Against 12 measured cases on GaN and SiC, ten of this method's conduction edges were within about 0.8 eV, as often high as low. MgO's was about 3 eV too low, and that of an oxide of Al and Ti 1.5 eV too high. So a change in the barrier for electrons between insulators was no better than predicting none. Where our DFT code holds a lanthanide's 4f shell in the core, it uses pslibrary's PAW files with an added f projector. That projector was set by agreement with VASP, so a repeat in VASP isn't wholly independent.", "caveats": ["The learned potential treated Er as Y. DFT has Er with its 4f shell in the core, so the edges leave out any 4f levels.", "By our own rule, a cell is partly crystallised if its cations' strongest Bragg peak is over half a perfect crystal's. Glassy ones have 0.15 to 0.4 of it, and some lie between.", "The hybrid's gaps of these glasses can miss those of real films by about 2 eV either way. Silica's is 9.9 eV against a measured 8.9 (Afanas'ev and Stesmans, 2000), and MgO's barriers on GaN are 2.3 eV for holes and 0.1 for electrons, against a measured 1.2 and 2.8 (Supardan and colleagues, 2019)."], "quench_ps": 14.7, "partly_crystallised": false, "density_g_cm3": 5.309, "optical_permittivity_zz": 3.029, "gap_ev": {"r2scan": 3.639, "hse06": 4.806, "dielectric_dependent_pbe0": 6.379, "dielectric_dependent_pbe0_with_vibrations": 5.902}, "cations": {"Er": {"anions_around": 6.167, "median_bond_angstrom": 2.28}, "Ge": {"anions_around": 4.179, "median_bond_angstrom": 1.763}}, "largest_force_left_ev_angstrom": 0.043, "structure_from_learned_potential": {"lattice_angstrom": [[11.874, 0.0, 0.0], [0.0, 11.874, 0.0], [0.0, 0.0, 11.874]], "sites_fractional": [["O", 0.0861, 0.1132, 0.9654], ["O", 0.1276, 0.2654, 0.8158], ["O", 0.9028, 0.1456, 0.8237], ["Ge", 0.6913, 0.4441, 0.4309], ["O", 0.769, 0.0292, 0.0438], ["Ge", 0.361, 0.1581, 0.7732], ["Ge", 0.6482, 0.0239, 0.9545], ["O", 0.7031, 0.3343, 0.5248], ["Ge", 0.5348, 0.0735, 0.3111], ["O", 0.3936, 0.6645, 0.5532], ["O", 0.6121, 0.5796, 0.8486], ["O", 0.9073, 0.9422, 0.6973], ["O", 0.1323, 0.5367, 0.8203], ["O", 0.1016, 0.9984, 0.548], ["O", 0.1961, 0.4074, 0.5962], ["Ge", 0.8737, 0.9217, 0.0633], ["Er", 0.5911, 0.1827, 0.5809], ["Ge", 0.9875, 0.2581, 0.7689], ["O", 0.7046, 0.9932, 0.8209], ["Ge", 0.4698, 0.5583, 0.8677], ["O", 0.1587, 0.3735, 0.9996], ["Er", 0.5036, 0.8627, 0.1744], ["Er", 0.1731, 0.8277, 0.2464], ["Ge", 0.9194, 0.3905, 0.3252], ["O", 0.4701, 0.1948, 0.2497], ["O", 0.3648, 0.5939, 0.3341], ["O", 0.3399, 0.878, 0.6292], ["O", 0.3215, 0.2141, 0.9042], ["Ge", 0.6398, 0.2701, 0.0119], ["O", 0.221, 0.7403, 0.9453], ["O", 0.5139, 0.7692, 0.3665], ["O", 0.7604, 0.1302, 0.6339], ["Er", 0.2653, 0.1203, 0.2657], ["O", 0.9041, 0.0675, 0.4107], ["O", 0.8715, 0.5879, 0.8791], ["O", 0.0374, 0.1958, 0.6218], ["Ge", 0.1325, 0.4379, 0.4697], ["O", 0.039, 0.6877, 0.2362], ["Er", 0.7937, 0.1035, 0.2467], ["O", 0.2237, 0.1718, 0.4457], ["O", 0.7648, 0.7583, 0.7688], ["Er", 0.9424, 0.6712, 0.4094], ["O", 0.0448, 0.5753, 0.0201], ["O", 0.2863, 0.5494, 0.0849], ["O", 0.8367, 0.6108, 0.1426], ["Ge", 0.9827, 0.5832, 0.1506], ["Ge", 0.7594, 0.7279, 0.1857], ["Er", 0.7892, 0.4496, 0.7959], ["Er", 0.3422, 0.3814, 0.0603], ["O", 0.9882, 0.4463, 0.2095], ["O", 0.1223, 0.0, 0.3115], ["O", 0.3821, 0.6021, 0.7515], ["Ge", 0.8227, 0.0508, 0.7428], ["O", 0.561, 0.913, 0.9956], ["Ge", 0.18, 0.2259, 0.9593], ["Ge", 0.165, 0.1352, 0.573], ["O", 0.6268, 0.1375, 0.4047], ["O", 0.6308, 0.9927, 0.2323], ["O", 0.8932, 0.3365, 0.683], ["O", 0.9082, 0.714, 0.5881], ["O", 0.6051, 0.5617, 0.4522], ["O", 0.0134, 0.3504, 0.4351], ["O", 0.253, 0.1062, 0.6867], ["O", 0.4921, 0.8045, 0.7538], ["Ge", 0.8803, 0.7288, 0.8639], ["Er", 0.6192, 0.7613, 0.9017], ["O", 0.6818, 0.2345, 0.1532], ["O", 0.9497, 0.0419, 0.1505], ["O", 0.709, 0.3326, 0.9064], ["O", 0.642, 0.4019, 0.2989], ["O", 0.7502, 0.5463, 0.6408], ["Ge", 0.6322, 0.7029, 0.4271], ["O", 0.5369, 0.0122, 0.5925], ["Er", 0.0378, 0.8418, 0.6338], ["O", 0.533, 0.3568, 0.0731], ["Ge", 0.5529, 0.3181, 0.2204], ["O", 0.8466, 0.2663, 0.3242], ["O", 0.2702, 0.8051, 0.3909], ["Ge", 0.3185, 0.6804, 0.0415], ["O", 0.4411, 0.253, 0.691], ["O", 0.4062, 0.4301, 0.8809], ["O", 0.0118, 0.8938, 0.0142], ["O", 0.6304, 0.7342, 0.1212], ["O", 0.4198, 0.3971, 0.2411], ["Ge", 0.1467, 0.6816, 0.8339], ["O", 0.8111, 0.8087, 0.9701], ["O", 0.3358, 0.7802, 0.1476], ["Ge", 0.3659, 0.4502, 0.3681], ["O", 0.7507, 0.7137, 0.3367], ["Ge", 0.0789, 0.0161, 0.0727], ["O", 0.4281, 0.4071, 0.4929], ["O", 0.2244, 0.4076, 0.3569], ["O", 0.018, 0.7612, 0.8156], ["O", 0.4114, 0.9928, 0.2922], ["O", 0.0777, 0.5716, 0.4578], ["Ge", 0.7713, 0.6876, 0.6368], ["Ge", 0.3763, 0.7139, 0.4156], ["Ge", 0.0623, 0.4586, 0.927], ["Er", 0.8771, 0.2325, 0.5244], ["O", 0.2071, 0.9791, 0.1293], ["Er", 0.3574, 0.4239, 0.6611], ["O", 0.9505, 0.3757, 0.8847], ["O", 0.5731, 0.1478, 0.9624], ["O", 0.4498, 0.674, 0.9658], ["O", 0.8319, 0.4951, 0.3918], ["O", 0.2438, 0.2194, 0.1076], ["O", 0.4354, 0.0335, 0.8038], ["Ge", 0.4597, 0.9415, 0.6897], ["Ge", 0.3607, 0.7372, 0.6801], ["O", 0.6749, 0.7651, 0.5524], ["O", 0.2041, 0.7335, 0.7069], ["Ge", 0.0249, 0.9863, 0.4177], ["O", 0.8374, 0.854, 0.1913], ["O", 0.0109, 0.8394, 0.4321]]}, "structure_after_r2scan": {"lattice_angstrom": [[11.55, 0.059, 0.068], [0.059, 12.106, -0.011], [0.068, -0.011, 11.687]], "sites_fractional": [["O", 0.0901, 0.1117, 0.9611], ["O", 0.1266, 0.2645, 0.8144], ["O", 0.8991, 0.1471, 0.8242], ["Ge", 0.6872, 0.4456, 0.433], ["O", 0.7698, 0.0254, 0.0394], ["Ge", 0.3644, 0.1563, 0.7748], ["Ge", 0.6443, 0.0214, 0.9521], ["O", 0.6998, 0.335, 0.5256], ["Ge", 0.5369, 0.0738, 0.3094], ["O", 0.4041, 0.6734, 0.5469], ["O", 0.6209, 0.5786, 0.8531], ["O", 0.9099, 0.9427, 0.6978], ["O", 0.1352, 0.5365, 0.8164], ["O", 0.1029, 0.995, 0.5485], ["O", 0.1928, 0.4051, 0.6085], ["Ge", 0.8759, 0.9205, 0.0645], ["Er", 0.5918, 0.1822, 0.5779], ["Ge", 0.9835, 0.2584, 0.7674], ["O", 0.7011, 0.9932, 0.8154], ["Ge", 0.4742, 0.5568, 0.8664], ["O", 0.1569, 0.375, 0.9977], ["Er", 0.5015, 0.8671, 0.1751], ["Er", 0.1678, 0.8319, 0.2406], ["Ge", 0.9205, 0.3923, 0.3258], ["O", 0.4698, 0.1924, 0.2475], ["O", 0.3658, 0.5925, 0.331], ["O", 0.3424, 0.8776, 0.6298], ["O", 0.3244, 0.2179, 0.9049], ["Ge", 0.6404, 0.2678, 0.006], ["O", 0.2217, 0.735, 0.9471], ["O", 0.5116, 0.7699, 0.3568], ["O", 0.7614, 0.1309, 0.6302], ["Er", 0.2645, 0.1168, 0.2638], ["O", 0.9011, 0.0703, 0.4104], ["O", 0.8764, 0.586, 0.8728], ["O", 0.0341, 0.1921, 0.6195], ["Ge", 0.128, 0.4418, 0.4825], ["O", 0.0425, 0.6876, 0.2393], ["Er", 0.7963, 0.1088, 0.2457], ["O", 0.2254, 0.1675, 0.4423], ["O", 0.7591, 0.7567, 0.7723], ["Er", 0.9433, 0.6728, 0.4126], ["O", 0.048, 0.5762, 0.0189], ["O", 0.2883, 0.547, 0.0898], ["O", 0.8372, 0.6127, 0.1415], ["Ge", 0.9866, 0.5839, 0.153], ["Ge", 0.7614, 0.7302, 0.1863], ["Er", 0.7864, 0.4527, 0.7932], ["Er", 0.339, 0.3821, 0.063], ["O", 0.9939, 0.4495, 0.2109], ["O", 0.1212, 0.9974, 0.3099], ["O", 0.3906, 0.6004, 0.7455], ["Ge", 0.8232, 0.0516, 0.7405], ["O", 0.5565, 0.9126, 0.9961], ["Ge", 0.1784, 0.2283, 0.9605], ["Ge", 0.1655, 0.13, 0.5718], ["O", 0.6317, 0.1395, 0.4009], ["O", 0.6348, 0.993, 0.2294], ["O", 0.8889, 0.337, 0.6804], ["O", 0.9058, 0.7176, 0.5901], ["O", 0.5986, 0.563, 0.446], ["O", 0.0099, 0.3551, 0.4428], ["O", 0.2564, 0.1041, 0.6862], ["O", 0.4958, 0.8058, 0.7578], ["Ge", 0.8796, 0.7251, 0.8639], ["Er", 0.6167, 0.7593, 0.9094], ["O", 0.6868, 0.2345, 0.1489], ["O", 0.9507, 0.0429, 0.1497], ["O", 0.7027, 0.3318, 0.8946], ["O", 0.6423, 0.3985, 0.2988], ["O", 0.7475, 0.5477, 0.6373], ["Ge", 0.6269, 0.7018, 0.4262], ["O", 0.537, 0.0171, 0.593], ["Er", 0.0389, 0.8408, 0.6325], ["O", 0.5305, 0.352, 0.0713], ["Ge", 0.5527, 0.315, 0.2202], ["O", 0.8527, 0.2669, 0.3214], ["O", 0.2594, 0.8014, 0.3875], ["Ge", 0.3189, 0.676, 0.0465], ["O", 0.444, 0.2514, 0.6911], ["O", 0.406, 0.4325, 0.8816], ["O", 0.0206, 0.8931, 0.0186], ["O", 0.6291, 0.74, 0.1216], ["O", 0.4158, 0.3926, 0.2442], ["Ge", 0.1489, 0.6786, 0.8324], ["O", 0.8132, 0.8065, 0.9731], ["O", 0.3347, 0.7785, 0.1499], ["Ge", 0.3648, 0.4532, 0.3722], ["O", 0.753, 0.7138, 0.3392], ["Ge", 0.0844, 0.0178, 0.0705], ["O", 0.4274, 0.4121, 0.4998], ["O", 0.2198, 0.414, 0.3648], ["O", 0.019, 0.7606, 0.814], ["O", 0.4109, 0.9943, 0.2937], ["O", 0.0746, 0.5746, 0.4731], ["Ge", 0.7654, 0.6872, 0.6382], ["Ge", 0.3716, 0.7138, 0.4083], ["Ge", 0.0599, 0.461, 0.924], ["Er", 0.8759, 0.2336, 0.5212], ["O", 0.2164, 0.9817, 0.1278], ["Er", 0.3573, 0.4184, 0.6706], ["O", 0.9457, 0.3785, 0.8846], ["O", 0.572, 0.1464, 0.9619], ["O", 0.4523, 0.67, 0.9669], ["O", 0.8301, 0.4968, 0.3905], ["O", 0.2381, 0.222, 0.1107], ["O", 0.4363, 0.0319, 0.8086], ["Ge", 0.4623, 0.9415, 0.6914], ["Ge", 0.3676, 0.7378, 0.6783], ["O", 0.665, 0.7628, 0.5546], ["O", 0.2081, 0.7313, 0.7044], ["Ge", 0.021, 0.9842, 0.419], ["O", 0.8429, 0.8521, 0.1939], ["O", 0.0056, 0.8401, 0.4332]]}, "run_times": ["r²SCAN and HSE06 on the channel's crystal in our DFT code (4 atoms): 11 s on 16 vCPUs (Intel Xeon).", "melt, quench and vibrations of the glass with PET-MAD, 6 runs (114 atoms): 1,905 to 2,795 s each on 4 vCPUs (AMD EPYC).", "r²SCAN relaxation of the glass in our DFT code, 6 runs (114 atoms): 158 to 923 s each on 16 vCPUs (AMD EPYC, Intel Xeon).", "levels of the glass in our DFT code, once with HSE06 and twice with dielectric-dependent PBE0, 6 runs (114 atoms): 340 to 651 s each on 16 vCPUs (AMD EPYC, Intel Xeon).", "melt and quench of the insulator on the channel with PET-MAD, 10 runs (291 atoms): 856 to 1,694 s each on 16 vCPUs (AMD EPYC, Intel Xeon).", "r²SCAN relaxation of the stack in our DFT code, 10 runs (381 atoms): 420 to 1,597 s each on 16 vCPUs (AMD EPYC, Intel Xeon)."]}